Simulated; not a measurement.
{"formula": "Ba3Mn2V4O14F2", "space_group": "C2/m", "property": "magnetic ground state among collinear orders", "method": {"name": "r²SCAN+U (U = 1.7 eV on Mn and 1 eV on V)", "program": "dft", "known_error": "On oxides and halides with a U in our tests, it told rightly whether a magnet has a net moment or is an antiferromagnet in 158 of 184, missed measured ordered moments by 0.3 μB on average, and gave an order to 10 of 11 that really have none. Its competing phases and elements may have used one too. Put on one zero, their energies agreed within 0.13 meV per atom in nine of ten, but about one magnetic run in fifty ended in another state."}, "notes": ["The moments are spins alone, and a site's is that within a sphere whose radius is about 0.4 of its atom's shortest bond.", "In our tests on oxides of divalent Mn or Ni, the gap in r²SCAN with a U was mostly too narrow, by up to 1.8 eV."], "caution": "Some of these results are doubtful; see the notes after them.", "structure": {"cell": {"a": 14.394, "b": 5.51, "c": 9.628, "beta": 107.06}, "sites": [["Ba", "2a", 0, 0, 0], ["Ba", "4i", 0.3941, 0, 0.6359], ["Mn", "4i", 0.1003, 0, 0.6603], ["V", "4i", 0.2376, 0, 0.2795], ["V", "4i", 0.3699, 0, 0.0892], ["O", "4i", 0.1208, 0, 0.2778], ["O", "4i", 0.2457, 0, 0.0964], ["O", "4i", 0.3869, 0, 0.925], ["O", "8j", 0.0729, 0.256, 0.8151], ["O", "8j", 0.2074, 0.2516, 0.6293], ["F", "4h", 0, 0.231, 0.5]], "relaxed_in": "r²SCAN+U (U = 1.7 eV on Mn and 1 eV on V)", "starting_structure": "a calculated one from the Open Quantum Materials Database"}, "values": {"magnetic_order": "antiferromagnetic", "kind_of_order_is_decided_in_this_method": true, "net_moment_μB_per_formula_unit": 0.0, "site_moments_μB": {"Mn": [4.24, -4.24]}, "list_of_orders": [{"order": "the ground state's order (spins opposed in all of the Mn–Mn pairs at 3.56 Å and all at 5.51 Å)", "energy_meV_per_magnetic_atom": -3.5}, {"order": "spins opposed in all of the Mn–Mn pairs at 3.56 Å, none at 5.51 Å and all at 7.24 Å", "energy_meV_per_magnetic_atom": -2.7}, {"order": "spins opposed in all of the Mn–Mn pairs at 3.56 Å, none at 5.51 Å and none at 7.24 Å", "energy_meV_per_magnetic_atom": -2.7}, {"order": "spins opposed in none of the Mn–Mn pairs at 3.56 Å and all at 5.51 Å", "energy_meV_per_magnetic_atom": -0.9}, {"order": "parallel spins", "energy_meV_per_magnetic_atom": 0}]}, "ground_state": {"method": "r²SCAN+U", "program": "dft", "energy_above_hull_meV_per_atom": 0}, "notes_on_the_results": {"notes": ["By their coarse meshes of k-points, the list's energies can be several meV off.", "Spins are opposed in all of the Mn–Mn pairs at 3.56 Å. The spins form (110) layers 1.0 to 4.1 Å apart, two up and two down.", "This is the lowest state found from ten collinear starts. The list's distances and energies, per Mn, are from rougher runs with fewer k-points, on the structure relaxed from parallel spins. With the full k-points, and relaxed only where that promised a gain, this state lies 3.5 meV per Mn below parallel spins. Relaxing this order promised next to no gain, so its structure is the one to which the parallel start relaxed. The list leaves out further states, from 0.0 up."]}}